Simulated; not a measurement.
{"formula": "Ac5Os2O12", "space_group": "C2/m", "property": "orbital make-up of the electronic states", "method": {"name": "r²SCAN, with Löwdin's projections of the states", "program": "our DFT code", "known_error": "In our tests on 61 crystals, our DFT code and VASP agreed within 0.05 eV on a centre and 1 point on a share nine times in ten, but another choice of orbitals often changes a share by 10 to 60% of itself, and typically moves a centre by 0.1 eV, or by 0.3 for an early metal's d and 0.7 for a metal's p."}, "notes": ["Our DFT code projects the states on free atoms' orbitals, made orthogonal by Löwdin's method, and our own script averages over energy, so counts and shares are approximate.", "A shell's centre is the mean energy of the middle 80% of its filled states, over all its element's atoms, and its marks are the means around their 10% and 90% points. Its count includes its share of the bonds, so a formally empty shell has one too.", "What a shell has below the lowest energy that is counted, as in the 2s bands of N, O and F, is left out, so its count can be short.", "Energies are from the valence-band top, and states are counted down to −12 eV. A shell may have gaps between its marks, so its centre is a mean and needn't be a level. Weight in a distant band can pull a mark far out, and the centre too.", "The shares of the highest filled and the lowest empty state are means over any states that are degenerate with them. Those within 0.3 eV can differ, since a flatter band nearby can outweigh that state.", "The rest of the states lies in shells that aren't named, such as most elements' outer s, or in no orbital, as between the atoms. Most metals' empty p shells aren't projected on, so their neighbours' counts and shares take in part of that weight.", "The d shell of Ac is wide enough to take in part of the neighbours' states, so its weight in the filled states can be too high.", "The f shell of Ac is empty in the free atom, so its count is mixed in from other states, and its weight in the filled states depends much on the projection.", "These states are calculated without spin–orbit coupling, which would split Os 5d.", "The remaining notes are on the crystal's structure and ground state.", "With spin–orbit coupling a gap in r²SCAN is usually too narrow, so it needn't be nearer the real one than the gap without.", "The magnetic orders were compared without spin–orbit coupling, which is strong on Os, and can change which is lowest.", "r²SCAN can choose the wrong magnetic order, or give one to a crystal that really has none."], "caution": "The crystal's structure or ground state is in some doubt; see the notes after the results.", "values": {"filled_shells": {"Ac 6d": {"electrons_per_atom": 1.0, "centre_eV": -3.7, "lower_mark_eV": -6.1, "upper_mark_eV": -2.2}, "Ac 5f": {"electrons_per_atom": 0.4, "centre_eV": -3.13, "lower_mark_eV": -5.7, "upper_mark_eV": -1.9}, "Os 5d": {"electrons_per_atom": 5.5, "centre_eV": -4.61, "lower_mark_eV": -7.5, "upper_mark_eV": -0.5}, "O 2p": {"electrons_per_atom": 4.7, "centre_eV": -3.76, "lower_mark_eV": -6.5, "upper_mark_eV": -2.1}}, "shares_within_0.3_eV_of_the_valence_band_top_percent": {"Os 5d": 55, "O 2p": 37, "Ac 6d": 5, "Ac 5f": 2, "the rest": 2}, "shares_within_0.3_eV_of_the_conduction_band_bottom_percent": {"Os 5d": 66, "O 2p": 29, "Ac 6d": 2, "Ac 5f": 1, "the rest": 2}, "shares_of_the_highest_filled_state_percent": {"Os 5d": 53, "O 2p": 37, "Ac 6d": 5, "Ac 5f": 2, "the rest": 3}, "shares_of_the_lowest_empty_state_percent": {"Os 5d": 62, "O 2p": 30, "Ac 6d": 3, "Ac 5f": 2, "the rest": 2}}, "structure": {"cell": {"a": 13.536, "b": 5.893, "c": 8.228, "beta": 107.67}, "sites": [["Ac", "2a", 0, 0, 0], ["Ac", "4i", 0.3128, 0, 0.6644], ["Ac", "4i", 0.3121, 0, 0.1488], ["Os", "4h", 0, 0.2175, 0.5], ["O", "4i", 0.0011, 0, 0.6867], ["O", "4i", 0.5004, 0, 0.6515], ["O", "8j", 0.1535, 0.2414, 0.5748], ["O", "8j", 0.1561, 0.2504, 0.0792]], "relaxed_in": "r²SCAN", "starting_structure": "a calculated one from the Alexandria database"}, "ground_state": {"method": "r²SCAN", "program": "our DFT code", "energy_above_hull_meV_per_atom": 71, "magnetic_order": "antiferromagnetic"}, "notes_on_the_results": {"notes": ["The remaining notes are on the crystal's structure and ground state.", "The ground state's band edges weren't searched for again with spin–orbit coupling, so its gap with that may be too wide.", "Without a U, the gap in r²SCAN of a compound with moments on an open d shell can be several times too narrow."]}, "run_times": {"this_property": ["Our DFT code, r²SCAN single point with density of states (38 atoms, 60 k-points, 336-point k-mesh for the density of states, spin-polarised): 10 min on 16 vCPUs (Intel Xeon)."]}}